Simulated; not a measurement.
{"formula": "Zr2Ir5Si3", "space_group": "Cmc2_1", "property": "Mössbauer parameters", "of": {"nucleus": "193Ir"}, "method": {"name": "r²SCAN", "program": "dft", "known_error": "These runs use's own PAW data, which differ from the ground state's."}, "notes": ["Spin–orbit coupling is left out, which can move the gradients at and beside Ir. In our tests it moved some heavy elements' by next to nothing, and Bi's in Bi₂Se₃ by over half."], "values": {"sites": {"Ir1": {"isomer_shift_mm_per_s": 0.05, "quadrupole_splitting_mm_per_s": -3.93, "Vzz_1e21_V_per_m2": -24.7, "asymmetry": 0.43, "Vzz_axis": "at 56° to its shortest bond (to Si)"}, "Ir2": {"isomer_shift_mm_per_s": 0.21, "quadrupole_splitting_mm_per_s": -3.91, "Vzz_1e21_V_per_m2": -25.0, "asymmetry": 0.3, "Vzz_axis": "at 55° to its shortest bond (to Si)"}, "Ir3": {"isomer_shift_mm_per_s": 0.18, "quadrupole_splitting_mm_per_s": -3.93, "Vzz_1e21_V_per_m2": -25.4, "asymmetry": 0.12, "Vzz_axis": "at 55° to its shortest bond (to Si)"}, "Ir4": {"isomer_shift_mm_per_s": -1.37, "quadrupole_splitting_mm_per_s": 1.36, "Vzz_1e21_V_per_m2": 8.66, "asymmetry": 0.35, "Vzz_axis": "at 79° to its shortest bond (to Si)"}, "Ir5": {"isomer_shift_mm_per_s": 0.18, "quadrupole_splitting_mm_per_s": -2.36, "Vzz_1e21_V_per_m2": -14.3, "asymmetry": 0.68, "Vzz_axis": "towards a neighbouring Si"}}, "mean_isomer_shift_mm_per_s": -0.15}, "structure": {"cell": {"a": 3.931, "b": 23.476, "c": 6.552}, "sites": [["Zr", "4a", 0, 0.0231, 0], ["Zr", "4a", 0, 0.3245, 0.027], ["Ir", "4a", 0, 0.097, 0.3601], ["Ir", "4a", 0, 0.2075, 0.2525], ["Ir", "4a", 0, 0.2068, 0.8362], ["Ir", "4a", 0, 0.3729, 0.5463], ["Ir", "4a", 0, 0.4443, 0.1649], ["Si", "4a", 0, 0.1119, 0.7473], ["Si", "4a", 0, 0.2674, 0.5433], ["Si", "4a", 0, 0.457, 0.7949]], "relaxed_in": "r²SCAN", "starting_structure": "a calculated one from the Alexandria database"}, "ground_state": {"method": "r²SCAN", "program": "dft", "energy_above_hull_meV_per_atom": 87, "magnetic_order": "none"}, "notes_on_the_results": {"notes": ["The parameters are for atoms at rest. Velocities are for the γ ray of 73 keV. The splitting has the sign of eQVzz, for the ground level's tabulated quadrupole moment Q of +751 mb (Stone, IAEA, INDC(NDS)-0833, 2021). A site's number counts its element's sites in the structure's order.", "By Löwdin's projections in the DFT code, Ir1's d orbitals hold 8.02 electrons, and dxy + dx²−y² − (dxz + dyz)/2 − dz² is −0.06, with z along the axis of Vzz; Ir2's d orbitals hold 8.05 electrons, and dxy + dx²−y² − (dxz + dyz)/2 − dz² is −0.08, with z along the axis of Vzz; Ir3's d orbitals hold 8.10 electrons, and dxy + dx²−y² − (dxz + dyz)/2 − dz² is −0.10, with z along the axis of Vzz. These counts move charge from anions to cations, so they compare only between sites with like neighbours, and to about 0.03 electron. A positive imbalance makes Vzz more positive, but uneven p orbitals, which aren't counted, often outweigh it.", "The isomer shift is against Ir metal, from the density at the nucleus by a straight line that is fitted to the measured shifts of 7 sites. So few sites make the known error itself unsure, and five of them are complex ions, which we calculated in salts of our own choice."]}, "run_times": {"this_property": ["r²SCAN single point with electric field gradients (20 atoms, 864 k-points): 76 s on 16 vCPUs (Intel Xeon).", "r²SCAN single point with electric field gradients on a coarser k-mesh as a check (20 atoms, 360 k-points): 4.5 min on 4 vCPUs (Intel Xeon).", "r²SCAN single point (20 atoms, 360 k-points): 45 s on 16 vCPUs (AMD EPYC).", "Together these used 50 vCPU-minutes."]}}